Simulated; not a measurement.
{"formula": "RuAsP", "space_group": "P2/m", "property": "band gap", "method": {"name": "HSE06, without phonons or spin–orbit coupling, but for the values that name the coupling", "program": "dft", "known_error": "In our tests on 13 compounds of Ru, Rh or Os without moments, to which it gave under 2.3 eV, HSE06's gap was always wider than the measured one, by 0.35 eV on average."}, "notes": ["HSE06's band edges were sought on its k-mesh, at points where the ground state's bands lie at or near their edges, and where its own levels pointed to a narrower gap. So a place that symmetry doesn't fix is usually taken from those bands, and is only rough.", "Coordinates of k are in the reciprocal axes of the conventional cell."], "structure": {"cell": {"a": 5.278, "b": 2.952, "c": 6.059, "beta": 91.67}, "sites": [["Ru", "1a", 0, 0, 0], ["Ru", "1h", 0.5, 0.5, 0.5], ["As", "2m", 0.1709, 0, 0.6347], ["P", "2n", 0.3358, 0.5, 0.1261]], "relaxed_in": "r²SCAN", "starting_structure": "a calculated one from the Materials Project"}, "values": {"band_gap_eV": 0.68, "gap_type": "indirect", "valence_top_at": "near k = (0.5, 0.14, −0.49)", "conduction_bottom_at": "near k = (0, 0.23, 0)", "least_direct_gap_eV": 1.51, "least_direct_gap_at": "near k = (0.03, 0.24, −0.26)", "band_gap_with_spin_orbit_eV": 0.69}, "measured": ["Measured on RuPAs (phase not stated): optical gap 0.8 eV (298 K, approximate, sintered powder, diffuse reflectance)."], "ground_state": {"method": "r²SCAN", "program": "dft", "energy_above_hull_meV_per_atom": 40, "band_gap_eV": 0.31, "magnetic_order": "none"}, "notes_on_the_results": {"notes": ["The gap with spin–orbit coupling is HSE06's, plus the 0.01 eV that the coupling adds to the gap in r²SCAN on this structure.", "The remaining notes are on the crystal's structure and ground state.", "Another structure of this formula, one from OQMD in space group Pmn2_1, lies 34 meV per atom below the crystal."]}, "run_times": {"this_property": ["HSE06 single point with band energies (6 atoms, 180 k-points, bands at 8 k-points): 12 s on 16 vCPUs (AMD EPYC).", "r²SCAN+SOC single point with band energies (6 atoms, 168 k-points, with a search for the band edges over many further k-points): 9 s on 16 vCPUs (AMD EPYC).", "Together these used 5.6 vCPU-minutes.", "Of these, the runs added for a study of the band edges with spin–orbit coupling (methods run: r²SCAN+SOC) used 2.4 vCPU-minutes.", "A calculation may also rest on runs that weren't added for it."]}}